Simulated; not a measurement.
{"formula": "KSr3Br7", "space_group": "C2/m", "property": "refractive index and optical absorption", "method": {"name": "r²SCAN+rVV10 by independent particles, moved to HSE06's gap, without excitons, local fields, phonons or spin–orbit coupling", "program": "dft", "known_error": "In our tests on 54 crystals with direct gaps over 1.2 eV, it missed the refractive index measured below the gap by 3% on average, while Abbe numbers were about a quarter too high, and absorption near the edge was often only half the measured."}, "notes": ["The onsets rest on HSE06's gap, which is too narrow in such halides, and leave out excitons, which lower a real edge and so take back part of that error. In our tests on five, that gap lay from 1.5 eV under the measured edge of absorption to 0.3 above it.", "The remaining notes are on the crystal's structure and ground state.", "The gap of a halide in r²SCAN+rVV10 is typically 25 to 35% too narrow, by our tests."], "values": {"refractive_index_at_long_wavelengths": 1.75, "electronic_permittivity": 3.05, "refractive_index_at_589_nm": 1.78, "refractive_index_at_589_nm_by_polarisation": {"nearly perpendicular to the ab plane": 1.77, "at 8° from a": 1.77, "along b": 1.79}, "birefringence_at_long_wavelengths": 0.023, "birefringence_at_589_nm": 0.026, "abbe_number": 35, "onset_of_direct_absorption_at_1_per_μm_eV": 5.41, "onset_above_band_gap_eV": 0.35, "onset_of_direct_absorption_at_10_per_μm_eV": 6.24, "direct_absorption_at_589_nm_per_μm": 0, "efficiency_of_an_ideal_solar_cell_0.5_μm_thick_by_direct_absorption_percent": 0.0}, "structure": {"cell": {"a": 9.612, "b": 11.215, "c": 7.505, "beta": 110.08}, "sites": [["K", "2a", 0, 0, 0], ["Sr", "2b", 0, 0.5, 0], ["Sr", "4h", 0, 0.2708, 0.5], ["Br", "2c", 0, 0, 0.5], ["Br", "4i", 0.3439, 0, 0.2806], ["Br", "8j", 0.1723, 0.2899, 0.2247]], "relaxed_in": "r²SCAN+rVV10", "starting_structure": "a calculated one from the Alexandria database"}, "ground_state": {"method": "r²SCAN+rVV10", "program": "dft", "energy_above_hull_meV_per_atom": 64, "magnetic_order": "none"}, "notes_on_the_results": {"notes": ["Every transition is moved up by 0.62 eV, which makes the least direct gap 5.06 eV, as in HSE06. That is also its band gap.", "The transition across r²SCAN+rVV10's least direct gap, at Γ, is weak: its Kane energy 2|p|²/m is 0.81 eV, as a mean over polarisations. The first transition at that point whose mean Kane energy is 1 eV or more lies 0.34 eV higher.", "Direct absorption that is under 1 per μm, but can still matter in a thick piece, begins at the least direct gap of 5.06 eV.", "Some polarisation reaches 1 per μm at 5.13 eV, and at 5.67 eV all of them do, a spread of 0.54 eV. The first polarisation lies at 35° from a and the last along c, 74° apart.", "Up to 12 eV, the mean ε₂, smoothed by 0.1 eV, has a peak of 5.2 at 7.7 eV."]}, "run_times": {"this_property": ["HSE06 single point with band energies (11 atoms, 12 k-points, bands at 3 k-points): 11 s on 16 vCPUs (Intel Xeon).", "r²SCAN+rVV10 single point with independent-particle optics (11 atoms, 45 k-points, 125 bands, k·p interpolation between the k-points): 2.2 min on 4 vCPUs (Intel Xeon).", "r²SCAN+rVV10 single point with independent-particle optics (11 atoms, 45 k-points, 1 k-point for the optics, 46 empty bands): 47 s on 4 vCPUs (Intel Xeon).", "Together these used 15 vCPU-minutes."]}}